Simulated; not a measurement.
{"formula": "Cs2PO3F", "space_group": "Pnma", "property": "band gap", "method": {"name": "HSE06, without phonons or spin–orbit coupling, but for the values that name the coupling", "program": "dft"}, "structure": {"cell": {"a": 8.353, "b": 6.374, "c": 11.019}, "sites": [["Cs", "4c", 0.0023, 0.25, 0.213], ["Cs", "4c", 0.3281, 0.25, 0.9167], ["P", "4c", 0.2523, 0.25, 0.5835], ["O", "4c", 0.2021, 0.25, 0.4516], ["O", "8d", 0.2156, 0.0499, 0.6514], ["F", "4c", 0.4498, 0.25, 0.5767]], "relaxed_in": "r²SCAN", "starting_structure": "a measured one from the Crystallography Open Database"}, "values": {"band_gap_eV": 6.28, "gap_type": "direct", "valence_top_at": "Γ", "conduction_bottom_at": "Γ", "least_direct_gap_eV": 6.28, "band_gap_with_spin_orbit_eV": 6.29}, "ground_state": {"method": "r²SCAN", "program": "dft", "energy_above_hull_meV_per_atom": 0, "band_gap_eV": 5.28, "magnetic_order": "none"}, "notes_on_the_results": {"notes": ["The gap with spin–orbit coupling is HSE06's, plus the 0.01 eV that the coupling adds to the gap in r²SCAN on this structure."], "on_the_method": {"known_error": "In our tests on 19 crystals other than halides to which it gave over 6 eV, HSE06 missed the measured gap, mostly an edge of absorption, by 0.65 eV on average, and was usually too narrow."}}, "run_times": {"this_property": ["HSE06 single point with band energies (28 atoms, 12 k-points, bands at 6 k-points): 33 s on 16 vCPUs (AMD EPYC).", "r²SCAN+SOC single point with band energies (28 atoms, 18 k-points, with a search for the band edges over many further k-points): 29 s on 16 vCPUs (AMD EPYC).", "Together these used 17 vCPU-minutes.", "Of these, the runs added for a study of the band edges with spin–orbit coupling (methods run: r²SCAN+SOC) used 7.7 vCPU-minutes.", "A calculation may also rest on runs that weren't added for it."]}}